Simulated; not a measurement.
{"material": "amorphous Sb₃₂Te₆₈", "family": "selector and phase-change alloys", "design": {"base": "Te", "second": "Sb", "second_percent": 32, "third": null, "third_percent": 0, "fourth": null, "fourth_percent": 0}, "nominal_atomic_percent": {"Sb": 32.0, "Te": 68.0}, "method": "One cell of this glass, which learned potentials quenched from the melt and DFT then relaxed. One cell's values scatter about the glass's. The melts were cooled under a load, which was chosen to bring six trial glasses near their measured densities. So fast a quench leaves more disorder than a real glass has, and the composition may really crystallise or unmix. The cells were relaxed in r²SCAN+rVV10 at one k-point, without spin, first by VASP and then more tightly by our DFT code, which moved this cell's atoms by up to 1.21 Å. The density, the neighbours, the spectrum and HSE06's levels are our DFT code's, of the cells as it left them. The moduli, the formation energy and any dielectric constant are VASP's, of the cells as VASP had left them. A cell counts as relaxed if no force is over 0.15 eV/Å. A learned potential proposes how the ions follow a strain or a field, and directions in which it slides are pinned. That can leave one cell's modulus a fifth too high. The moduli are Voigt's averages, an upper bound. Neighbours are counted within 0.4 Å of the sum of their covalent radii but not across four-membered rings, and their means are over the atoms. The mean bond length averages each kind of bond's median. The formation energy is from the elements' crystals and molecules, whose runs had their own cutoff and k-meshes, with no correction. The electrons' responses are plain r²SCAN's. The spectrum is our DFT code's, of independent electrons on a 2×2×2 mesh, with the empty bands raised by HSE06's shift. Tauc's line is fitted where α is 100,000 to 400,000 per cm. The index is at 1550 nm, from that spectrum alone. The index leaves out the defects' absorption, below the Tauc gap or under 0.25 eV in r²SCAN. From that cut up to the foot of the range of Tauc's fit, or to 0.2 eV above the cut if that is higher, ε₂ is capped by a curve of Tauc's form, (1 − cut/E)², which is scaled to meet the spectrum there, so that ε₂ falls to zero with no step. That shape is a choice. The cut, and the share of ε₂ that the cap keeps, are the whole glass's. A nearly gapless cell's index can be a fifth from the others'. The gap between a cell's HSE06 levels is left out where its gap at Γ in r²SCAN+rVV10 is under 0.25 eV, as such a cell may have a lower state with spin.", "check_against_measurements": {"summary": "Against measurements on chalcogenide films and glasses, this method's mean error, and its root-mean-square error in a change, were: density 3% low and 4% (32 cases, and 1 with no value); Young's modulus 14% low and 20% (32 cases); index 7% high and 11% (18 cases); dielectric constant κ 4% high and 24% (8 cases, and 2 with no value); Tauc gap 22% low and 29% (27 cases). Over amorphous materials of all sorts, they were 1% high and 2% for 50 bond lengths, and 1% high and 13% for 53 coordination numbers. Between like materials the Tauc gap did no better than predicting no change. There were too few cases to judge dielectric constant κ. No formation energy or thermal conductivity was compared. The check didn't have the cap on the spectrum, or our DFT code's relaxation, spectra and levels, so the errors with those are untested.", "properties": {"density": {"bar": "met", "least_change_taken_as_resolved": "10%"}, "Young's modulus": {"bar": "missed, with an error in a change of 20%, against a bar of 13% and 44% for predicting no change", "least_change_taken_as_resolved": "22%"}, "refractive index": {"bar": "missed, with an error in a change of 11%, against a bar of 3.5% and 22% for predicting no change", "least_change_taken_as_resolved": "13%"}, "mean bond length": {"bar": "missed, with an error in a change of 2.7% among films, against a bar of 2% and 22% for predicting no change", "least_change_taken_as_resolved": "4%"}, "mean coordination number": {"bar": "missed, with an error in a change of 13% (15% among films), against a bar of 10% and 69% for predicting no change", "least_change_taken_as_resolved": "17%"}}, "failed": {"Tauc gap, between like materials": "an error in a change of 29%, against a bar of 9% and 24% for predicting no change"}}, "atoms_in_the_cell": {"Sb": 32, "Te": 68}, "density_g_per_cm3": 5.905, "youngs_modulus_gpa": null, "mean_coordination": 2.48, "mean_bond_length_angstrom": 2.866, "formation_energy_ev_per_atom": 0.019, "refractive_index": 4.866, "tauc_gap_ev": 0.759, "bulk_modulus_gpa": null, "shear_modulus_gpa": null, "hse06_gap_between_levels_at_gamma_ev": null, "failures": ["It gave no response to a field. As VASP had left it, its gap in r²SCAN is under 0.25 eV, which is too narrow for a finite field."], "structure_from_the_learned_potential": {"cubic_cell_side_angstrom": 15.01, "positions_angstrom": {"Sb": [[9.464, 14.5, 8.445], [2.309, 14.872, 2.819], [12.729, 8.082, 5.049], [4.451, 11.202, 2.932], [5.543, 0.144, 11.752], [14.583, 12.105, 9.825], [11.026, 10.43, 4.263], [13.289, 13.377, 6.756], [8.546, 6.629, 7.289], [11.993, 4.063, 12.661], [10.01, 7.76, 0.86], [12.238, 4.453, 2.023], [7.644, 7.738, 12.662], [9.358, 12.417, 0.83], [6.088, 3.573, 9.034], [5.395, 14.136, 7.956], [2.447, 12.089, 12.636], [0.586, 11.44, 1.588], [6.293, 12.972, 13.524], [11.455, 14.878, 3.319], [14.569, 2.133, 6.634], [13.643, 8.743, 11.144], [1.56, 8.539, 6.992], [6.113, 6.687, 2.913], [7.53, 10.636, 7.215], [6.435, 0.173, 4.038], [2.925, 7.735, 12.88], [7.882, 3.846, 12.582], [12.608, 5.39, 8.29], [0.692, 0.496, 12.001], [9.904, 14.959, 13.078], [2.809, 3.384, 4.407]], "Te": [[7.316, 9.367, 1.792], [0.4, 14.071, 0.655], [6.155, 2.688, 2.221], [7.733, 5.804, 14.741], [5.765, 4.226, 4.801], [0.09, 2.045, 3.771], [13.735, 12.396, 12.484], [1.993, 13.682, 10.18], [11.638, 13.958, 10.326], [14.872, 5.236, 2.805], [8.536, 8.964, 4.845], [5.403, 5.721, 7.306], [0.657, 7.075, 14.362], [3.559, 2.054, 8.962], [3.579, 6.45, 1.684], [14.318, 10.049, 6.452], [1.896, 3.88, 7.458], [1.083, 9.7, 10.139], [5.045, 8.311, 4.955], [5.075, 9.511, 8.349], [2.369, 6.233, 10.518], [5.764, 12.682, 5.494], [4.91, 13.821, 1.825], [10.459, 11.869, 7.139], [11.962, 4.231, 5.679], [3.014, 10.49, 0.456], [14.394, 9.519, 13.778], [10.548, 6.358, 3.375], [14.486, 8.03, 2.666], [10.155, 6.256, 11.23], [11.322, 11.128, 9.672], [10.047, 2.811, 14.27], [10.277, 8.795, 12.921], [2.326, 2.822, 11.68], [1.084, 3.598, 14.222], [9.259, 3.414, 5.687], [3.348, 2.492, 1.634], [8.329, 1.101, 10.853], [7.166, 1.114, 6.983], [9.236, 13.236, 3.869], [14.696, 5.84, 6.388], [0.869, 14.671, 6.914], [13.672, 2.259, 14.325], [6.154, 9.607, 14.278], [8.076, 8.642, 9.235], [13.314, 12.728, 3.991], [3.804, 0.842, 5.267], [8.9, 12.146, 12.765], [11.295, 7.83, 7.765], [8.006, 14.977, 0.248], [1.926, 12.063, 4.056], [7.402, 12.713, 9.462], [9.232, 4.453, 9.011], [11.659, 2.034, 10.315], [2.965, 11.035, 7.255], [9.23, 2.394, 3.116], [4.909, 11.274, 11.526], [5.472, 5.585, 10.98], [3.219, 14.614, 13.674], [11.743, 0.664, 6.354], [12.309, 6.218, 14.822], [14.396, 2.329, 10.048], [14.459, 6.076, 10.916], [4.172, 5.497, 14.105], [2.224, 8.164, 4.189], [11.579, 10.094, 1.496], [5.801, 2.219, 13.655], [11.792, 13.806, 0.447]]}}, "structure_relaxed_by_dft": {"cubic_cell_side_angstrom": 15.235, "positions_angstrom": {"Sb": [[9.158, 14.969, 8.782], [2.044, 15.147, 2.898], [13.195, 8.26, 4.983], [4.472, 11.305, 2.926], [5.862, 0.442, 11.874], [0.867, 12.2, 9.26], [11.099, 10.844, 4.004], [13.433, 13.027, 6.689], [8.629, 6.757, 7.197], [12.165, 4.191, 12.763], [10.397, 7.845, 0.882], [12.588, 4.592, 2.105], [7.739, 8.178, 12.925], [9.465, 12.699, 0.502], [6.113, 3.85, 9.237], [5.252, 14.221, 7.766], [2.631, 12.69, 13.011], [0.684, 11.487, 1.472], [6.528, 13.41, 13.612], [11.671, 15.084, 3.324], [14.553, 1.673, 6.504], [14.269, 9.202, 11.066], [1.71, 8.66, 7.688], [6.191, 7.035, 2.915], [7.495, 10.796, 7.345], [6.203, 0.258, 3.865], [3.119, 7.73, 13.091], [7.836, 4.339, 12.69], [12.241, 5.504, 8.461], [0.094, 0.254, 12.279], [10.162, 0.37, 13.437], [2.969, 3.486, 4.825]], "Te": [[7.425, 9.552, 1.926], [0.433, 14.188, 0.651], [5.855, 2.617, 2.269], [7.652, 6.152, 14.86], [5.724, 4.344, 5.016], [15.11, 1.873, 3.714], [13.858, 12.69, 11.993], [2.317, 14.314, 10.557], [12.26, 13.546, 9.93], [0.013, 5.374, 2.758], [8.318, 9.149, 5.08], [5.489, 5.887, 7.403], [0.733, 7.545, 14.549], [3.671, 2.339, 9.114], [3.566, 6.914, 1.898], [14.493, 10.041, 7.249], [2.05, 3.89, 7.517], [1.731, 9.939, 10.904], [5.063, 8.539, 5.048], [5.255, 9.569, 8.683], [2.307, 5.938, 11.042], [6.043, 12.655, 5.484], [4.867, 13.951, 1.803], [10.384, 12.106, 6.956], [12.355, 4.148, 5.937], [3.176, 10.786, 0.307], [14.407, 9.711, 13.892], [11.092, 6.547, 3.551], [14.849, 8.096, 2.628], [10.42, 6.422, 11.41], [11.06, 11.079, 9.446], [10.139, 3.158, 14.423], [10.551, 8.784, 13.113], [2.315, 2.24, 12.649], [0.778, 3.527, 14.575], [9.628, 3.085, 5.876], [3.138, 2.375, 1.607], [8.529, 1.38, 11.083], [7.241, 1.01, 7.114], [9.506, 13.309, 3.825], [14.624, 6.274, 6.489], [0.754, 14.341, 6.716], [13.697, 2.018, 14.41], [6.458, 10.055, 14.601], [7.968, 8.533, 9.314], [13.49, 12.441, 3.892], [3.789, 0.762, 5.409], [9.134, 12.598, 12.801], [11.253, 8.013, 7.571], [8.159, 0.101, 0.205], [1.906, 11.806, 4.015], [7.174, 13.137, 9.631], [9.478, 4.556, 8.942], [11.819, 2.19, 10.551], [3.018, 11.273, 7.495], [9.626, 2.048, 3.282], [4.949, 11.643, 11.797], [5.621, 5.796, 11.196], [3.624, 15.209, 14.109], [12.047, 0.299, 6.416], [12.578, 6.309, 15.098], [14.513, 1.867, 10.094], [14.758, 6.403, 11.013], [3.752, 5.494, 14.785], [2.435, 7.48, 5.209], [11.779, 10.324, 1.244], [5.966, 2.532, 13.797], [11.918, 14.06, 0.425]]}}, "structure_as_vasp_had_left_it": {"cubic_cell_side_angstrom": 15.201, "positions_angstrom": {"Sb": [[9.097, 14.982, 8.678], [2.211, 14.948, 2.782], [13.033, 8.216, 5.168], [4.574, 11.261, 3.079], [5.85, 0.334, 11.808], [0.733, 12.187, 9.449], [11.096, 10.797, 4.116], [13.476, 13.211, 6.691], [8.505, 6.69, 7.176], [12.133, 4.202, 12.794], [10.29, 7.812, 0.966], [12.436, 4.498, 2.109], [7.72, 8.122, 12.898], [9.537, 12.612, 0.535], [5.94, 3.744, 9.209], [5.158, 14.156, 7.723], [2.727, 12.465, 13.128], [0.73, 11.372, 1.614], [6.545, 13.291, 13.568], [11.712, 15.057, 3.307], [14.598, 1.856, 6.47], [14.132, 9.099, 11.118], [1.687, 8.682, 7.25], [6.111, 6.986, 2.998], [7.522, 10.749, 7.32], [6.336, 0.284, 3.827], [3.109, 7.726, 13.159], [7.829, 4.279, 12.661], [12.106, 5.418, 8.553], [0.233, 0.444, 12.294], [10.188, 0.231, 13.355], [2.894, 3.414, 4.519]], "Te": [[7.338, 9.572, 1.951], [0.537, 13.96, 0.518], [6.092, 2.644, 2.182], [7.643, 6.091, 14.845], [5.718, 4.275, 4.937], [0.023, 1.928, 3.669], [13.937, 12.617, 11.899], [2.341, 14.194, 10.698], [12.118, 13.603, 10.073], [15.084, 5.269, 2.896], [8.453, 9.183, 4.99], [5.375, 5.807, 7.344], [0.702, 7.509, 14.604], [3.47, 2.29, 9.056], [3.476, 6.566, 1.982], [14.48, 10.093, 7.019], [1.913, 3.839, 7.348], [1.614, 9.748, 10.651], [5.006, 8.494, 5.12], [5.189, 9.587, 8.61], [2.301, 5.977, 11.037], [6.139, 12.67, 5.462], [4.946, 13.848, 1.775], [10.408, 12.111, 6.956], [12.244, 4.21, 5.968], [3.215, 10.57, 0.472], [14.462, 9.736, 13.923], [10.892, 6.452, 3.541], [14.659, 8.037, 2.711], [10.386, 6.384, 11.426], [11.052, 11.098, 9.446], [10.106, 3.07, 14.394], [10.541, 8.743, 13.052], [2.235, 2.554, 12.575], [0.839, 3.639, 14.702], [9.505, 3.09, 5.88], [3.368, 2.4, 1.586], [8.548, 1.342, 11.044], [7.136, 1.07, 7.053], [9.521, 13.307, 3.795], [14.568, 6.232, 6.6], [0.833, 14.555, 6.811], [13.702, 2.14, 14.534], [6.417, 10.005, 14.543], [7.936, 8.496, 9.294], [13.498, 12.538, 3.899], [3.801, 0.713, 5.252], [9.205, 12.49, 12.787], [11.141, 7.951, 7.624], [8.204, 0.05, 0.194], [1.993, 12.171, 4.102], [7.13, 13.126, 9.567], [9.312, 4.494, 8.894], [11.839, 2.216, 10.539], [3.012, 11.367, 7.537], [9.582, 2.074, 3.27], [5.012, 11.506, 11.736], [5.599, 5.786, 11.137], [3.698, 14.997, 14.014], [12.028, 0.422, 6.313], [12.498, 6.308, 15.121], [14.55, 2.041, 10.098], [14.692, 6.318, 11.079], [3.837, 5.419, 14.673], [2.192, 8.374, 4.434], [11.751, 10.256, 1.334], [5.943, 2.443, 13.747], [12.001, 13.944, 0.359]]}}, "notes_on_the_results": {"why_null": "Values of hse06_gap_between_levels_at_gamma_ev that aren't known to be sound are left out. Values of youngs_modulus_gpa, bulk_modulus_gpa and shear_modulus_gpa that aren't known to be sound are left out."}, "run_times": ["melt and quench on a learned NEP in LAMMPS, and an anneal on PET-MAD-S 1.6, 6 runs (100 atoms): 1,318 to 1,480 s each on 4 vCPUs (AMD EPYC).", "r²SCAN+rVV10 relaxation in our DFT code, 5 runs (100 atoms): 83 to 278 s each on 8 vCPUs (AMD EPYC).", "r²SCAN optical spectrum and HSE06 levels in our DFT code, 5 runs (100 atoms): 127 to 212 s each on 16 vCPUs (AMD EPYC, Intel Xeon)."]}